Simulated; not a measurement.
{"formula": "Sc5ZrAu4", "space_group": "P4/mmm", "property": "Bader charges", "method": {"name": "r²SCAN, with Bader's analysis of the density", "program": "our DFT code", "known_error": "In our tests on over 100 crystals, our DFT code's and VASP's mean charges of an element differed by 0.01 e in the median, and by about 0.3 e at most, in perchlorates, where our DFT code's match a calculation with all the electrons."}, "notes": ["Sites are numbered by element in the order of the structure's list, and are given only where an element's atoms differ by 0.05 e or more.", "A Bader charge is not an oxidation state: in a salt it's usually smaller, and in an alloy it also counts how the atoms share the space.", "Our own script averages the atoms' charges, and gives any maximum of the density on a bond between two like atoms of a non-metal or metalloid to those atoms.", "Electrons between the atoms, as in an electride, count as an atom's unless the density has a maximum there.", "The values leave out spin–orbit coupling."], "structure": {"cell": {"a": 3.345, "c": 18.11}, "sites": [["Sc", "1a", 0, 0, 0], ["Sc", "2g", 0, 0, 0.19], ["Sc", "2g", 0, 0, 0.3801], ["Zr", "1d", 0.5, 0.5, 0.5], ["Au", "2h", 0.5, 0.5, 0.0949], ["Au", "2h", 0.5, 0.5, 0.2862]], "relaxed_in": "r²SCAN", "starting_structure": "a calculated one from the Alexandria database"}, "values": {"mean_charges_e": {"Sc": 1.53, "Zr": -0.83, "Au": -1.71}, "charges_of_unlike_sites_e": {"Sc1": 1.65, "Sc2": 1.66, "Sc3": 1.34, "Au1": -1.66, "Au2": -1.75}, "mean_basin_volumes_Å3": {"Sc": 11.8, "Zr": 31.4, "Au": 28.1}}, "ground_state": {"method": "r²SCAN", "program": "our DFT code", "energy_above_hull_meV_per_atom": 60, "magnetic_order": "none"}, "run_times": {"this_property": ["Our DFT code, r²SCAN single point with Bader charges (10 atoms, 512 k-points): 29 s on 4 vCPUs (AMD EPYC)."]}}